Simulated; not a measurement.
{"formula": "MgRh2Cu", "space_group": "C2/m", "property": "relaxed structure and formation energy", "method": {"name": "r²SCAN", "program": "dft", "known_error": "On alloys and other crystals with few anions or none in our tests, it missed measured formation enthalpies by 0.05 eV per atom and volumes by 1.5% on average. Its competing phases and elements may have used any of our builds. Put on one zero, their energies agreed within 0.13 meV per atom in nine of ten, but about one magnetic run in fifty ended in another state."}, "notes": ["A learned potential took the relaxation's first steps, and DFT finished it. No distortion of lower symmetry was looked for, except any that an order of spins or orbitals brings, so the crystal may be unstable against one.", "The hull is built from a list of measured and predicted phases of these elements, in the same method. Most of those were relaxed by a learned potential and then loosely by DFT, which in a few left the potential's cell as it was.", "In our tests the cohesive energies of 22 transition metals missed by 0.4 eV per atom on average, and a compound carries its elements' errors in proportion.", "The states at the Fermi level are averaged over about 0.1 eV.", "The formation energy is relative to hcp Mg, fcc Rh and fcc Cu.", "Our list of phases has no other structure of this formula, so none was compared."], "values": {"formation_energy_eV_per_atom": -0.159, "energy_above_hull_meV_per_atom": 91, "cohesive_energy_eV_per_atom": 4.28, "band_gap_eV": 0.0, "states_at_fermi_level_per_eV_per_atom": 0.68, "unenhanced_sommerfeld_coefficient_mJ_per_K2_per_mol_of_atoms": 1.6, "density_g_per_cm3": 8.8, "volume_Å3_per_atom": 13.85, "magnetic_order": "none", "dimensions_of_bonding": 3, "is_polar": false, "nearest_neighbours_Å": {"Rh–Cu": 2.61, "Mg–Rh": 2.66}, "neighbours": {"Mg": "6 Rh (2 at 2.66 and 4 at 2.69 Å), 4 Cu at 2.73 Å and 2 Mg at 2.76 Å [cuboctahedron]", "Rh": "3 Cu (2 at 2.61 and 1 at 2.66 Å), 6 Rh (2 at 2.65, 2 at 2.76 and 2 at 2.82 Å) and 3 Mg (1 at 2.66 and 2 at 2.69 Å) [cuboctahedron]", "Cu": "6 Rh (4 at 2.61 and 2 at 2.66 Å), 4 Mg at 2.73 Å and 2 Cu at 2.76 Å [cuboctahedron]"}, "lowest_mixture_of_other_formulas": [{"formula": "MgRh3", "space_group": "Imm2", "share_of_atoms": 0.5, "formation_energy_eV_per_atom": -0.267, "structure_is_from": "the Materials Project"}, {"formula": "MgRh", "space_group": "Pm-3m", "share_of_atoms": 0.25, "formation_energy_eV_per_atom": -0.467, "structure_is_from": "the Materials Project"}, {"formula": "Cu", "share_of_atoms": 0.25}], "energy_above_that_mixture_meV_per_atom": 91}, "structure": {"cell": {"a": 8.671, "b": 2.756, "c": 4.723, "beta": 100.93}, "sites": [["Mg", "2a", 0, 0, 0], ["Rh", "4i", 0.2458, 0, 0.7379], ["Cu", "2d", 0, 0.5, 0.5]], "relaxed_in": "r²SCAN", "before_relaxation": {"source": "a calculated one from the Alexandria database", "space_group": "C2/m", "cell": {"a": 8.779, "b": 2.784, "c": 4.78, "beta": 100.9}, "sites": [["Mg", "2a", 0, 0, 0], ["Rh", "4i", 0.2464, 0, 0.7382], ["Cu", "2d", 0, 0.5, 0.5]]}}, "notes_on_the_results": {"notes": ["No lower state came from starting with parallel or opposed spins."]}, "run_times": {"relaxation_and_ground_state": ["The learned potential PET-MAD, first guess at the structure, which DFT may not use (4 atoms): 13 s on 4 vCPUs (AMD EPYC).", "r²SCAN single point, 10 runs: from 9 s (4 atoms, 640 k-points, light settings) to 25 s (8 atoms, 324 k-points, spin-polarised, light settings) on 4 vCPUs (AMD EPYC), summing to 2.6 min.", "r²SCAN single point (8 atoms, 320 k-points, spin-polarised, light settings): 10 s on 16 vCPUs (AMD EPYC).", "r²SCAN relaxation, 2 runs (4 atoms): 10 s (756 k-points, 6 steps) and 24 s (3,960 k-points, 5 steps) on 16 vCPUs (AMD EPYC).", "r²SCAN single point with band energies (4 atoms, 784 k-points, bands at 1,059 k-points): 11 s on 16 vCPUs (AMD EPYC).", "Together these used 26 vCPU-minutes."]}}